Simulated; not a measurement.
{"formula": "Ag2CdSiSe3S", "space_group": "Cm", "property": "point defect", "of": {"defect": "Se vacancy", "site": ["Se", "2a", 0.6703, 0, 0.2408]}, "method": {"name": "HSE06 supercell at one k-point, with the atoms held where r²SCAN+rVV10 left them after a search in PBEsol, and corrected for its size", "program": "VASP 6.6.1, with our DFT code for the band gap and the permittivities, and pydefect 0.10.1 for the correction", "known_error": "Seven anion vacancies' levels were 0.5 eV from measured ones on average."}, "notes": ["Charges from +2 to −2 were calculated, in a supercell of 48 atoms whose images lie 10.8 Å apart. There, at one mean-value k-point, away from Γ, VASP relaxed 16 defect structures with PBEsol, and then, with r²SCAN+rVV10, the best at each charge that the defect held. A relaxation stops, often at its first step in the second functional, once it is predicted to gain under 4 meV more in the first or 8 meV in the second, and that gain is counted. One that runs out of steps may have up to 50 meV left. The size correction (after Kumagai and Oba) uses a static permittivity of 8.9 to 10.6 by axis. Of two sites it is on the one that is lowest at a charge of +2, by 0.04 eV in PBEsol. Its other charges were started only there, and on another site its levels may differ.", "Only the nearest neighbours are listed, so longer bonds may be left out.", "The remaining notes are on the crystal's structure and ground state.", "r²SCAN+rVV10 puts Cu's and Ag's filled d levels too high, so such a compound's gap is typically 0.6 to 1.1 eV too narrow, and can close."], "structure": {"cell": {"a": 8.05, "b": 8.149, "c": 7.134, "beta": 123.69}, "sites": [["Ag", "4b", 0, 0.2303, 0], ["Cd", "2a", 0.5122, 0, 0.4839], ["Si", "2a", 1.0114, 0, 0.4836], ["Se", "2a", 0.6703, 0, 0.2408], ["Se", "4b", 0.1157, 0.2221, 0.7178], ["S", "2a", 0.1257, 0, 0.2758]], "relaxed_in": "r²SCAN+rVV10", "starting_structure": "a calculated one from the Open Quantum Materials Database"}, "values": {"host_band_gap_eV": 1.52, "stable_charges": [2, 0, -1], "transition_levels": [{"charges": "+2/0", "above_valence_band_eV": 0.39, "below_conduction_band_eV": 1.12}, {"charges": "0/-1", "above_valence_band_eV": 1.24, "below_conduction_band_eV": 0.27}]}, "ground_state": {"method": "r²SCAN+rVV10", "program": "our DFT code", "energy_above_hull_meV_per_atom": 43, "magnetic_order": "none"}, "notes_on_the_results": {"notes": ["VASP then ran HSE06 on five of the defect's structures and on the perfect cell, with the atoms held. Those are the states that were stable in r²SCAN or might become so, and the hybrid hasn't tested any other charge. The valence-band top is the perfect cell's highest level, moved by r²SCAN's step from its k-point to the true top, and the gap of 1.5 eV is HSE06's by our DFT code.", "As the Fermi level rises through the gap, the defect's charge goes from +2 to 0, then −1. (+2/0) lies 0.39 eV above the valence-band top and 1.12 eV below the conduction-band bottom. It takes more than one electron at once (negative U), and there the charge +1 lies 0.26 eV higher. (0/−1) lies 1.24 eV above the valence-band top and 0.27 eV below the conduction-band bottom.", "Counting from the valence-band top, the study from r²SCAN+rVV10's energies, in the same gap, has (+2/0) at 0.20 eV; (0/−1) at 1.15 eV; (−1/−2) at 1.45 eV.", "At a charge of +2, its nearest Si (at first 2.29 Å away) moves about 0.7 Å outwards, its 2 nearest Ag (at first 2.65 Å away) move about 0.7 Å outwards, and its nearest Cd (at first 2.66 Å away) moves about 0.8 Å outwards. At a charge of 0, one Ag atom nearby moves 1.8 Å towards the site, and then has 1 Si at 2.56 Å, 1 S at 2.57 Å, 1 Ag at 2.68 Å and 1 Cd at 3.08 Å, while one other Ag atom moves 1.7 Å towards the site. At a charge of −1, with one unpaired electron and 57% of the atoms' spin on one Cd, one Si and two Ag, one Ag atom nearby moves 1.7 Å towards the site, and then has 1 S at 2.56 Å, 1 Si at 2.63 Å, 1 Ag at 2.64 Å and 1 Cd at 2.85 Å, while one other Ag atom moves 1.7 Å towards the site."]}, "run_times": {"this_property": ["Our DFT code, r²SCAN single point, 2 runs (8 atoms): 14 s (60 k-points) and 16 s (200 k-points) on 4 vCPUs.", "Our DFT code, r²SCAN single point with band energies, 3 runs (8 atoms): from 15 s (128 k-points, bands at 10 k-points) to 46 s (128 k-points, bands at 173 k-points) on 4 vCPUs, summing to 81 s.", "Our DFT code, HSE06 single point with band energies (8 atoms, 75 k-points, bands at 2 k-points): 1.7 min on 16 vCPUs (AMD EPYC).", "Our DFT code, r²SCAN DFPT Γ-point phonons, permittivity and Born charges with their ground state (8 atoms, 128 k-points, 432-point k-mesh for the density and further k-points of its own for the field's response): 2.0 min on 16 vCPUs (AMD EPYC).", "pydefect, finite-size charge corrections, 21 runs: 2 to 4 s each on 4 vCPUs (AMD EPYC), summing to 57 s.", "Its runs, timed or not, include those on the perfect crystal, and the semilocal search for the defect's structures."]}}